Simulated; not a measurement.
{"material": "amorphous Zr₀.₉Si₀.₁O₁.₂₂N₀.₅₂ on 4H-SiC", "family": "amorphous insulators on GaN and silicon carbide", "design": {"channel": "4H-SiC", "host": "Zr", "guest": "Si", "share": 0.1, "nitrogen": 0.3}, "what": "one cell of amorphous Zr₀.₉Si₀.₁O₁.₂₂N₀.₅₂", "formula": "Zr34N20O46Si4", "method": "Quenched from the melt with the learned potential PET-MAD, which also gave the vibrations, and relaxed with its cell in r²SCAN (our DFT code). The gap with vibrations is from one snapshot, so its difference from the gap at rest is noisy. A gap is at Γ. It passes over one filled level for every 20 anions, and up to as many empty ones that are spread over fewer than ten atoms. The optical permittivity is from r²SCAN in VASP.", "check_against_measurements": {"summary": "Barriers for holes were compared with 18 photoemission values from three groups, mostly of simple oxides on GaN. A change of insulator within one group's values was 0.63 eV off, against 1.03 eV for predicting no change, but among the metal oxides alone it was hardly better than predicting no change. Barriers for electrons failed the same check (1.6 eV off, no better than no change), and oxynitrides, the interface's own dipole and the other properties are unchecked.", "properties": {"barrier for holes": {"bar": "missed, with an error in a change of 0.63 eV, where 0.5 was allowed and predicting no change gives 1.03", "least_change_taken_as_resolved": "0.65 eV"}}, "failed": {"barrier for electrons": "an error in a change of 1.63 eV, against a bar of 0.50 and 1.60 for predicting no change"}}, "known_limit": "Against 12 measured cases on GaN and SiC, ten of this method's conduction edges were within about 0.8 eV, as often high as low. MgO's was about 3 eV too low, and that of an oxide of Al and Ti 1.5 eV too high. So a change in the barrier for electrons between insulators was no better than predicting none.", "caveats": ["By our own rule, a cell is partly crystallised if its cations' strongest Bragg peak is over half a perfect crystal's. Glassy ones have 0.15 to 0.4 of it, and some lie between.", "The hybrid's gaps of these glasses can miss those of real films by about 2 eV either way. Silica's is 9.9 eV against a measured 8.9 (Afanas'ev and Stesmans, 2000), and MgO's barriers on GaN are 2.3 eV for holes and 0.1 for electrons, against a measured 1.2 and 2.8 (Supardan and colleagues, 2019)."], "quench_ps": 13.8, "partly_crystallised": false, "density_g_cm3": 5.024, "optical_permittivity_zz": 5.164, "gap_ev": {"r2scan": 3.213, "hse06": 4.077, "dielectric_dependent_pbe0": 4.372, "dielectric_dependent_pbe0_with_vibrations": 4.061}, "cations": {"Si": {"anions_around": 4.25, "median_bond_angstrom": 1.704}, "Zr": {"anions_around": 6.206, "median_bond_angstrom": 2.141}}, "largest_force_left_ev_angstrom": 0.017, "structure_from_learned_potential": {"lattice_angstrom": [[11.194, 0.0, 0.0], [0.0, 11.194, 0.0], [0.0, 0.0, 11.194]], "sites_fractional": [["O", 0.4616, 0.8402, 0.8338], ["Zr", 0.1864, 0.1584, 0.2972], ["Zr", 0.6411, 0.116, 0.631], ["Zr", 0.8041, 0.653, 0.5654], ["O", 0.1681, 0.8631, 0.0578], ["O", 0.2632, 0.6636, 0.3526], ["O", 0.7756, 0.7225, 0.9892], ["Zr", 0.9621, 0.1777, 0.1036], ["Zr", 0.1438, 0.2779, 0.8466], ["Zr", 0.0853, 0.7739, 0.7119], ["O", 0.8161, 0.2256, 0.9937], ["N", 0.8518, 0.977, 0.4194], ["Zr", 0.4412, 0.3466, 0.2723], ["Zr", 0.0528, 0.3831, 0.5229], ["O", 0.4122, 0.306, 0.4436], ["O", 0.3781, 0.802, 0.2242], ["O", 0.4852, 0.0403, 0.718], ["O", 0.6866, 0.1149, 0.8179], ["Zr", 0.219, 0.8675, 0.4673], ["O", 0.8164, 0.3585, 0.758], ["Zr", 0.52, 0.8489, 0.6467], ["Si", 0.9687, 0.685, 0.332], ["O", 0.9705, 0.9932, 0.0797], ["O", 0.5983, 0.3058, 0.2225], ["N", 0.1175, 0.954, 0.5981], ["Zr", 0.7442, 0.6867, 0.1732], ["O", 0.938, 0.6589, 0.1868], ["Zr", 0.6667, 0.5632, 0.9168], ["O", 0.991, 0.6638, 0.8217], ["Zr", 0.287, 0.0297, 0.6872], ["N", 0.0057, 0.1214, 0.2887], ["O", 0.5901, 0.9852, 0.2688], ["Zr", 0.6955, 0.8651, 0.3993], ["N", 0.7803, 0.1336, 0.2071], ["O", 0.3676, 0.1799, 0.2027], ["N", 0.8304, 0.7078, 0.3836], ["N", 0.325, 0.6725, 0.0495], ["Zr", 0.4085, 0.9794, 0.2245], ["O", 0.3117, 0.3403, 0.9152], ["O", 0.761, 0.5104, 0.1525], ["N", 0.0648, 0.3438, 0.7025], ["Zr", 0.5495, 0.6132, 0.466], ["Zr", 0.7545, 0.3631, 0.5796], ["O", 0.1541, 0.1877, 0.101], ["O", 0.9227, 0.3487, 0.167], ["N", 0.0752, 0.4257, 0.9438], ["Si", 0.2998, 0.3161, 0.5365], ["O", 0.8943, 0.3216, 0.456], ["O", 0.6612, 0.9905, 0.0371], ["Si", 0.7023, 0.0095, 0.1715], ["O", 0.9623, 0.9225, 0.8252], ["N", 0.1742, 0.271, 0.4403], ["Zr", 0.7261, 0.3342, 0.1057], ["N", 0.9036, 0.797, 0.6399], ["O", 0.4455, 0.665, 0.6079], ["N", 0.1796, 0.6946, 0.577], ["O", 0.2435, 0.5975, 0.8317], ["N", 0.6758, 0.5096, 0.5245], ["N", 0.6462, 0.7554, 0.5367], ["Zr", 0.0891, 0.9846, 0.9333], ["N", 0.4003, 0.9831, 0.0364], ["N", 0.362, 0.9005, 0.57], ["O", 0.9162, 0.5086, 0.6065], ["O", 0.6094, 0.9748, 0.5242], ["O", 0.291, 0.1893, 0.6202], ["Zr", 0.3328, 0.1597, 0.0116], ["Zr", 0.195, 0.7355, 0.185], ["Zr", 0.5575, 0.0043, 0.8924], ["Zr", 0.9576, 0.9458, 0.2612], ["N", 0.8371, 0.1221, 0.6379], ["O", 0.748, 0.633, 0.7644], ["Zr", 0.2499, 0.5068, 0.9953], ["Zr", 0.8208, 0.7936, 0.8253], ["O", 0.1345, 0.5691, 0.1299], ["Zr", 0.3223, 0.5604, 0.6801], ["O", 0.0076, 0.158, 0.9037], ["Zr", 0.8333, 0.1625, 0.3849], ["O", 0.0482, 0.5724, 0.3972], ["N", 0.2555, 0.9924, 0.3261], ["O", 0.684, 0.2194, 0.4784], ["Zr", 0.9631, 0.4988, 0.0838], ["O", 0.6255, 0.3879, 0.9617], ["O", 0.8459, 0.4931, 0.9444], ["Zr", 0.3291, 0.8265, 0.9528], ["N", 0.2301, 0.0983, 0.8666], ["O", 0.4752, 0.5195, 0.3267], ["O", 0.6759, 0.8875, 0.7787], ["O", 0.3733, 0.4539, 0.133], ["O", 0.4873, 0.1836, 0.9216], ["O", 0.6006, 0.7163, 0.2941], ["Zr", 0.4937, 0.3444, 0.8177], ["O", 0.6006, 0.2925, 0.6828], ["O", 0.3701, 0.384, 0.672], ["O", 0.5068, 0.5237, 0.8233], ["Zr", 0.9321, 0.971, 0.5904], ["Zr", 0.4526, 0.6316, 0.1823], ["Si", 0.1856, 0.5997, 0.4582], ["N", 0.2349, 0.4737, 0.5267], ["N", 0.0646, 0.805, 0.3221], ["O", 0.2035, 0.8665, 0.8219], ["Zr", 0.9547, 0.485, 0.7936], ["O", 0.7793, 0.8826, 0.2069], ["O", 0.5836, 0.6411, 0.066], ["Zr", 0.8458, 0.1908, 0.8129]]}, "structure_after_r2scan": {"lattice_angstrom": [[11.302, 0.029, -0.025], [0.029, 11.34, 0.037], [-0.025, 0.037, 10.91]], "sites_fractional": [["O", 0.4605, 0.8485, 0.8381], ["Zr", 0.1869, 0.158, 0.2985], ["Zr", 0.6411, 0.1192, 0.6258], ["Zr", 0.804, 0.6536, 0.5672], ["O", 0.1695, 0.8698, 0.0639], ["O", 0.2695, 0.6576, 0.3426], ["O", 0.7722, 0.7187, 0.9922], ["Zr", 0.963, 0.1781, 0.1042], ["Zr", 0.1435, 0.2759, 0.8414], ["Zr", 0.0898, 0.7604, 0.7228], ["O", 0.817, 0.2269, 0.9948], ["N", 0.8585, 0.97, 0.4243], ["Zr", 0.4409, 0.3477, 0.2733], ["Zr", 0.0504, 0.3897, 0.515], ["O", 0.4106, 0.3017, 0.4461], ["O", 0.3758, 0.8073, 0.2042], ["O", 0.4847, 0.0449, 0.7137], ["O", 0.6848, 0.1183, 0.8144], ["Zr", 0.2169, 0.8704, 0.4717], ["O", 0.8166, 0.3565, 0.7558], ["Zr", 0.5209, 0.8519, 0.6475], ["Si", 0.9691, 0.685, 0.3307], ["O", 0.9686, 0.9965, 0.0772], ["O", 0.5935, 0.3017, 0.2154], ["N", 0.1203, 0.9568, 0.6032], ["Zr", 0.7424, 0.6825, 0.1773], ["O", 0.9366, 0.6568, 0.1838], ["Zr", 0.6632, 0.5619, 0.9159], ["O", 0.9875, 0.6578, 0.8295], ["Zr", 0.2896, 0.0345, 0.689], ["N", 0.0093, 0.1168, 0.2921], ["O", 0.5934, 0.9833, 0.2683], ["Zr", 0.7003, 0.8674, 0.3999], ["N", 0.7846, 0.1293, 0.2128], ["O", 0.3664, 0.1809, 0.2062], ["N", 0.8305, 0.7068, 0.3806], ["N", 0.3178, 0.6686, 0.0422], ["Zr", 0.4111, 0.9811, 0.2298], ["O", 0.3081, 0.3387, 0.9147], ["O", 0.7587, 0.5081, 0.1605], ["N", 0.0641, 0.3491, 0.6974], ["Zr", 0.5513, 0.618, 0.4652], ["Zr", 0.7525, 0.3652, 0.5747], ["O", 0.1533, 0.1876, 0.1005], ["O", 0.9213, 0.3456, 0.1717], ["N", 0.0706, 0.4168, 0.945], ["Si", 0.2977, 0.321, 0.538], ["O", 0.8955, 0.3204, 0.456], ["O", 0.6684, 0.9942, 0.0331], ["Si", 0.7065, 0.0095, 0.1721], ["O", 0.9612, 0.9186, 0.8244], ["N", 0.1742, 0.2778, 0.4388], ["Zr", 0.7273, 0.3346, 0.1089], ["N", 0.9097, 0.7905, 0.6423], ["O", 0.4464, 0.6703, 0.6073], ["N", 0.1826, 0.696, 0.5742], ["O", 0.2272, 0.5908, 0.8215], ["N", 0.6777, 0.5136, 0.5229], ["N", 0.6489, 0.7567, 0.5387], ["Zr", 0.089, 0.9833, 0.9328], ["N", 0.4072, 0.9927, 0.0393], ["N", 0.3621, 0.9025, 0.5703], ["O", 0.9139, 0.5094, 0.6039], ["O", 0.6115, 0.9746, 0.5237], ["O", 0.2815, 0.1959, 0.6284], ["Zr", 0.3324, 0.1626, 0.013], ["Zr", 0.1907, 0.7309, 0.1813], ["Zr", 0.5563, 0.0108, 0.8934], ["Zr", 0.9597, 0.9443, 0.2614], ["N", 0.8376, 0.1209, 0.6313], ["O", 0.7447, 0.6358, 0.764], ["Zr", 0.2449, 0.5045, 0.994], ["Zr", 0.818, 0.7929, 0.8282], ["O", 0.1305, 0.5664, 0.1272], ["Zr", 0.3278, 0.5607, 0.6802], ["O", 0.0075, 0.1558, 0.8971], ["Zr", 0.8407, 0.1567, 0.3943], ["O", 0.0521, 0.5735, 0.3951], ["N", 0.2571, 0.9945, 0.3292], ["O", 0.6856, 0.2217, 0.4719], ["Zr", 0.9613, 0.4946, 0.0869], ["O", 0.6268, 0.3885, 0.9583], ["O", 0.8428, 0.4907, 0.9469], ["Zr", 0.334, 0.8345, 0.9651], ["N", 0.2295, 0.0951, 0.8681], ["O", 0.482, 0.5177, 0.3256], ["O", 0.6763, 0.8885, 0.7805], ["O", 0.3669, 0.4551, 0.1349], ["O", 0.4855, 0.1872, 0.9203], ["O", 0.5971, 0.7192, 0.2943], ["Zr", 0.4943, 0.3445, 0.8165], ["O", 0.6013, 0.2957, 0.679], ["O", 0.3714, 0.3846, 0.6708], ["O", 0.5, 0.5242, 0.8219], ["Zr", 0.937, 0.9657, 0.6015], ["Zr", 0.4472, 0.6311, 0.1812], ["Si", 0.1909, 0.6005, 0.4546], ["N", 0.2404, 0.4762, 0.5237], ["N", 0.0664, 0.8009, 0.3205], ["O", 0.2041, 0.8607, 0.8292], ["Zr", 0.953, 0.4809, 0.7938], ["O", 0.7817, 0.8829, 0.2072], ["O", 0.5799, 0.636, 0.0658], ["Zr", 0.8439, 0.1903, 0.8117]]}, "run_times": ["r²SCAN and HSE06 on the channel's crystal in our DFT code (8 atoms): 8 s on 16 vCPUs (Intel Xeon).", "melt, quench and vibrations of the glass with PET-MAD, 6 runs (104 atoms): 946 to 2,155 s each on 4 vCPUs (AMD EPYC, Intel Xeon).", "r²SCAN relaxation of the glass in our DFT code, 6 runs (104 atoms): 159 to 1,494 s each on 16 vCPUs (AMD EPYC, Intel Xeon).", "levels of the glass in our DFT code, once with HSE06 and twice with dielectric-dependent PBE0, 6 runs (104 atoms): 212 to 431 s each on 16 vCPUs (AMD EPYC).", "melt and quench of the insulator on the channel with PET-MAD, 10 runs (277 atoms): 911 to 1,389 s each on 16 vCPUs (AMD EPYC, Intel Xeon).", "r²SCAN relaxation of the stack in our DFT code, 10 runs (373 atoms): 162 to 456 s each on 16 vCPUs (AMD EPYC, Intel Xeon)."]}